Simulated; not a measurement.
{"formula": "CrV2O6", "space_group": "C2", "property": "magnetic ground state among collinear orders", "method": {"name": "r²SCAN+U (U = 1 eV on Cr and 1 eV on V)", "program": "dft", "known_error": "On oxides and halides with a U in our tests, it told rightly whether a magnet has a net moment or is an antiferromagnet in 158 of 184, missed measured ordered moments by 0.3 μB on average, and gave an order to 10 of 11 that really have none. Its competing phases and elements may have used any of our builds. Put on one zero, their energies agreed within 0.13 meV per atom in nine of ten, but about one magnetic run in fifty ended in another state."}, "notes": ["The moments are spins alone, and a site's is that within a sphere whose radius is about 0.4 of its atom's shortest bond.", "A label such as Cr1 counts that element's sites, in the structure's order.", "In our tests on oxides, the gap in r²SCAN with a U missed measured ones by 0.5 eV on average, and was about as often too wide as too narrow."], "caution": "Some of these results are doubtful; see the notes after them.", "structure": {"cell": {"a": 10.204, "b": 8.968, "c": 5.41, "beta": 110.75}, "sites": [["Cr", "2a", 0, 0, 0], ["Cr", "2b", 0, 0.1598, 0.5], ["V", "4c", 0.2082, 0.6797, 0.0279], ["V", "4c", 0.2175, 0.4677, 0.56], ["O", "4c", 0.0993, 0.0053, 0.3856], ["O", "4c", 0.1109, 0.157, 0.8879], ["O", "4c", 0.1329, 0.3069, 0.4611], ["O", "4c", 0.137, 0.6079, 0.7195], ["O", "4c", 0.1561, 0.5764, 0.2349], ["O", "4c", 0.1644, 0.8674, 0.0462]], "relaxed_in": "r²SCAN+U (U = 1 eV on Cr and 1 eV on V)", "starting_structure": "a calculated one from the Materials Project"}, "values": {"magnetic_order": "ferromagnetic", "kind_of_order_is_decided_in_this_method": true, "net_moment_μB_per_formula_unit": 4.0, "magnetisation_T": 0.4, "site_moments_μB": {"Cr1": 2.42, "Cr2": 2.37, "V1": 0.13, "V2": 0.74, "O3": -0.09}, "list_of_orders": [{"order": "parallel spins", "energy_meV_per_magnetic_atom": 0}, {"order": "spins opposed in half of the Cr1–V2 pairs at 3.03 Å, half of the Cr1–Cr2 pairs at 3.06 Å and none of the Cr2–V2 pairs at 3.48 Å", "energy_meV_per_magnetic_atom": 5.3}, {"order": "spins opposed in none of the Cr1–V2 pairs at 3.03 Å, none of the Cr1–Cr2 pairs at 3.06 Å and 1/4 of the Cr2–V2 pairs at 3.48 Å", "energy_meV_per_magnetic_atom": 6.8}, {"order": "spins opposed in none of the Cr1–V2 pairs at 3.03 Å, all of the Cr1–Cr2 pairs at 3.06 Å and all of the Cr2–V2 pairs at 3.48 Å", "energy_meV_per_magnetic_atom": 31}]}, "ground_state": {"method": "r²SCAN+U", "program": "dft", "energy_above_hull_meV_per_atom": 60}, "notes_on_the_results": {"notes": ["By their coarse meshes of k-points, the list's energies can be several meV off.", "Another structure of this formula, one built by analogy with a form of CrTa₂O₆, in space group Pc, lies 29 meV per atom below the crystal.", "The pairs that O bridges at over 140° are Cr–O–V at 3.48 Å (148°).", "This is the lowest state found from 21 collinear starts. The list's distances and energies, per magnetic atom, are from rougher runs with fewer k-points, on the structure relaxed from parallel spins. With the full k-points, and relaxed only where that promised a gain, the best other state lies 5.3 meV per magnetic atom higher. The list leaves out further states, from +7.5 up. The atoms that count as magnetic here are all of the Cr and half of the V.", "The electrons with a U may settle in several states, and this is the lowest that a search found in this cell."]}}